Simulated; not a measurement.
{"material": "Ru on F-terminated diamond(110)", "family": "contacts to diamond", "design": {"semiconductor": "diamond", "face": "(110)", "contact": "Ru", "termination": "F"}, "name": "Ru on F-terminated diamond(110)", "semiconductor": "diamond", "semiconductor_face": "(110)", "contact": "Ru", "contact_structure": "hcp", "contact_space_group": "P6_3/mmc", "spin": "none, so any magnetic order is left out", "terminating_element": "F", "segregated_element": null, "method": "Periodic cells of alternating semiconductor and contact, each with two interfaces and its own orientation of the contact, which takes the strain. The learned potential PET-MAD chose each cell's endings and arrangement. Our DFT code then relaxed all but the semiconductor's middle in r²SCAN (PAW, 480 eV). A barrier joins r²SCAN's Fermi level to the bulk's HSE06 band edges through the electrostatic potential in that middle, with spin–orbit coupling in the valence edge. It and the interface energy are means of the cell's two interfaces. The interface energy is against the bulk semiconductor and the strained contact, whose strain energy is the learned potential's, at the chemical potentials given, which are in the middle of any range that is left free, and against the pure element for any added atoms. That with no reservoir has each cell at the potentials that favour it least, of those that the two crystals allow. A relaxation has settled once its forces are under 0.12 eV/Å and the next step promises under 0.03 eV, or once they are under 0.35 eV/Å and two steps have gained under 0.03 eV.", "check_against_measurements": {"summary": "This method failed its comparison with measurements on such contacts. Against published hole barriers of 38 contacts on bare or terminated diamond, it was 0.62 eV off (root mean square), and 0.31 eV too high on average. The difference between two contacts or terminations was 0.66 eV off, which ties with the 0.67 eV of predicting none. Compounds and interface energies are unchecked. That comparison came before terminated faces were made to keep their order, and a rerun of most of those cases was no better. The calculated gap is 5.30 eV, against a measured 5.47 (as quoted by Baumann and Nemanich, Journal of Applied Physics 83, 2072, 1998). So these values are this method's, and aren't known to be a real contact's.", "properties": {}}, "notes": ["with one cell, the barrier is that of the arrangement found, and another search could give a different one", "the interface energy includes the added atoms' binding, against their own gas or crystal, so it can be negative", "every interface is clean and at 0 K; the search lets the outer 3 to 4 Å of each crystal mix, which for a reactive metal can take up most or all of the contact, as that may be only 11 Å thick", "the search is short and can miss the lowest arrangement, and the barriers have no image lowering or band bending", "the k-mesh is shifted to leave out the zone's centre, so states at a band's very edge aren't sampled; a negative barrier means that the Fermi level lies in the band, and its size is rough", "VASP supplied the band edges' small steps from the k-mesh to the true extrema, and the spin–orbit shift", "each face has one terminating atom for each of its outer atoms, and the search favoured arrangements that keep that layer on it under the contact"], "caution": "Some of these results are doubtful; see the notes after them.", "electron_barrier_eV": 1.29, "hole_barrier_eV": 4.01, "hse06_band_gap_eV": 5.3, "interface_energy_J_per_m2": -1.56, "interface_energy_with_no_reservoir_J_per_m2": -1.56, "values_are": "means over the cells", "cells_without_a_result": 0, "barrier_standard_error_eV": 0.23, "barrier_standard_error_is": "from the 0.23 eV by which such a contact's cells usually scatter", "chemical_potentials_against_the_elements_eV": {"C": 0.0, "Ru": 0.0}, "cells": [{"contact_face": "(10-11)", "contact_strains_percent": [3.4, -1.1], "area_angstrom2": 53.8, "formula": "C192F24Ru56", "electron_barrier_eV": 1.29, "hole_barrier_eV": 4.01, "interface_energy_J_per_m2": -1.56, "k_mesh": [6, 4, 1], "largest_force_eV_per_angstrom": 0.412, "relaxation_settled": false, "thickest_mixed_layer_angstrom": 0.0, "contact_atoms": 56, "contact_atoms_over_3.6_angstrom_from_the_semiconductors": 56, "structure_from_the_learned_potential": {"lattice_angstrom": [[-5.035, 0.0, 0.0], [-2.518, -10.682, 0.0], [-0.085, -3.395, 38.799]], "species": ["Ru", "Ru", "Ru", "Ru", "Ru", "Ru", "Ru", "Ru", "Ru", "Ru", "Ru", "Ru", "Ru", "Ru", "Ru", "Ru", "F", "F", "F", "F", "F", "F", "F", "F", "F", "F", "F", "F", "C", "C", "C", "C", "C", "C", "C", "C", "C", "C", "C", "C", "C", "C", "C", "C", "C", "C", "C", "C", "C", "C", "C", "C", "C", "C", "C", "C", "C", "C", "C", "C", "C", "C", "C", "C", "C", "C", "C", "C", "C", "C", "C", "C", "C", "C", "C", "C", "C", "C", "C", "C", "C", "C", "C", "C", "C", "C", "C", "C", "C", "C", "C", "C", "C", "C", "C", "C", "C", "C", "C", "C", "C", "C", "C", "C", "C", "C", "C", "C", "C", "C", "C", "C", "C", "C", "C", "C", "C", "C", "C", "C", "C", "C", "C", "C", "C", "C", "C", "C", "C", "C", "C", "C", "C", "C", "C", "C", "C", "C", "C", "C", "C", "C", "C", "C", "C", "C", "C", "C", "C", "C", "C", "C", "C", "C", "C", "C", "C", "C", "C", "C", "C", "C", "C", "C", "C", "C", "C", "C", "C", "C", "C", "C", "C", "C", "C", "C", "C", "C", "C", "C", "C", "C", "C", "C", "C", "C", "C", "C", "C", "C", "C", "C", "C", "C", "C", "C", "C", "C", "C", "C", "C", "C", "C", "C", "C", "C", "C", "C", "C", "C", "C", "C", "C", "C", "C", "C", "C", "C", "C", "C", "F", "F", "F", "F", "F", "F", "F", "F", "F", "F", "F", "F", "Ru", "Ru", "Ru", "Ru", "Ru", "Ru", "Ru", "Ru", "Ru", "Ru", "Ru", "Ru", "Ru", "Ru", "Ru", "Ru", "Ru", "Ru", "Ru", "Ru", "Ru", "Ru", "Ru", "Ru", "Ru", "Ru", "Ru", "Ru", "Ru", "Ru", "Ru", "Ru", "Ru", "Ru", "Ru", "Ru", "Ru", "Ru", "Ru", "Ru"], "cartesian_positions_angstrom": [[-2.811, -2.047, -15.473], [-6.586, -7.386, -15.463], [-5.956, -10.055, -15.467], [-2.182, -4.716, -15.46], [-5.306, -1.311, -15.143], [-3.414, -9.322, -15.138], [-4.673, -3.983, -15.134], [-4.044, -6.652, -15.128], [-1.474, -3.112, -13.502], [-2.106, -0.447, -13.498], [-5.888, -5.785, -13.49], [-5.248, -8.46, -13.489], [-3.94, -2.359, -13.208], [-7.094, -10.389, -13.21], [-2.68, -7.716, -13.199], [-3.32, -5.041, -13.187], [-3.778, -2.245, -10.646], [-1.266, -2.26, -10.64], [-3.775, -5.806, -10.642], [-2.516, -7.532, -10.638], [-2.511, -0.405, -10.628], [-5.037, -0.407, -10.636], [-3.778, -9.389, -10.626], [-6.302, -5.817, -10.616], [-5.034, -7.532, -10.628], [-6.285, -9.388, -10.621], [-2.514, -3.945, -10.609], [-5.04, -3.961, -10.614], [-3.778, -1.742, -9.371], [-2.517, -0.917, -9.369], [-1.261, -1.751, -9.371], [-5.039, -0.92, -9.368], [-2.512, -8.041, -9.368], [-6.291, -5.304, -9.356], [-5.037, -8.04, -9.366], [-3.775, -8.869, -9.364], [-6.295, -8.875, -9.363], [-5.035, -4.478, -9.362], [-3.775, -5.304, -9.362], [-2.514, -4.475, -9.355], [-3.774, -2.681, -8.175], [-1.261, -2.687, -8.168], [-5.033, -3.542, -8.169], [-5.035, -7.109, -8.168], [-2.514, -7.102, -8.174], [-2.518, -10.668, -8.168], [-5.038, -10.668, -8.17], [-6.291, -6.242, -8.165], [-3.776, -9.805, -8.167], [-3.776, -6.248, -8.17], [-2.518, -3.545, -8.165], [-6.297, -9.804, -8.167], [-3.778, -1.775, -6.912], [-5.037, -0.886, -6.912], [-1.258, -1.78, -6.911], [-3.778, -5.34, -6.911], [-5.034, -4.446, -6.909], [-2.52, -4.447, -6.908], [-6.295, -5.332, -6.908], [-2.518, -0.887, -6.912], [-5.037, -8.014, -6.91], [-2.514, -8.014, -6.913], [-3.775, -8.899, -6.908], [-6.294, -8.9, -6.909], [-3.776, -2.67, -5.658], [-6.295, -6.226, -5.657], [-1.257, -2.673, -5.654], [-5.033, -3.56, -5.654], [-6.294, -9.787, -5.657], [-3.78, -6.231, -5.655], [-5.036, 0.0, -5.656], [-2.519, -3.56, -5.654], [-2.514, 0.002, -5.656], [-5.039, -7.122, -5.655], [-2.518, -7.12, -5.658], [-3.774, -9.788, -5.655], [-5.035, -4.447, -4.402], [-3.773, -1.779, -4.399], [-6.294, -5.337, -4.399], [-6.294, -8.9, -4.396], [-2.517, -8.011, -4.402], [-5.036, -8.01, -4.398], [-3.777, -8.898, -4.404], [-1.259, -1.778, -4.401], [-2.516, -0.886, -4.401], [-3.779, -5.339, -4.401], [-5.033, -0.888, -4.401], [-2.52, -4.448, -4.398], [0.0, 0.0, -3.147], [-1.259, -2.67, -3.147], [-2.518, -7.121, -3.147], [-3.777, -9.792, -3.147], [-2.518, 0.0, -3.147], [-3.777, -2.67, -3.147], [-5.036, -7.121, -3.147], [-6.294, -9.792, -3.147], [-5.036, -3.561, -3.147], [-6.294, -6.231, -3.147], [-2.518, -3.561, -3.147], [-3.777, -6.231, -3.147], [-6.294, -8.902, -1.888], [-5.036, -0.89, -1.888], [-1.259, -5.341, -1.888], [-2.518, -8.011, -1.888], [-3.777, -8.902, -1.888], [-2.518, -0.89, -1.888], [-3.777, -5.341, -1.888], [-5.036, -8.011, -1.888], [-3.777, -1.78, -1.888], [-5.036, -4.451, -1.888], [-1.259, -1.78, -1.888], [-2.518, -4.451, -1.888], [-5.036, -7.121, -0.629], [-6.294, -9.792, -0.629], [-5.036, -3.561, -0.629], [-6.294, -6.231, -0.629], [-2.518, -7.121, -0.629], [-3.777, -9.792, -0.629], [-2.518, -3.561, -0.629], [-3.777, -6.231, -0.629], [-2.518, 0.0, -0.629], [-3.777, -2.67, -0.629], [0.0, 0.0, -0.629], [-1.259, -2.67, -0.629], [-3.777, -5.341, 0.629], [-5.036, -8.011, 0.629], [-3.777, -1.78, 0.629], [-5.036, -4.451, 0.629], [-6.294, -5.341, 0.629], [-2.518, -8.011, 0.629], [-1.259, -1.78, 0.629], [-2.518, -4.451, 0.629], [-3.777, -8.902, 0.629], [-2.518, -0.89, 0.629], [-6.294, -8.902, 0.629], [-5.036, -0.89, 0.629], [-2.518, -3.561, 1.888], [-3.777, -6.231, 1.888], [-2.518, 0.0, 1.888], [-3.777, -2.67, 1.888], [-5.036, -3.561, 1.888], [-6.294, -6.231, 1.888], [0.0, 0.0, 1.888], [-1.259, -2.67, 1.888], [-2.518, -7.121, 1.888], [-3.777, -9.792, 1.888], [-5.036, -7.121, 1.888], [-6.294, -9.792, 1.888], [-1.259, -1.78, 3.147], [-2.518, -4.451, 3.147], [-3.777, -8.902, 3.147], [-2.518, -0.89, 3.147], [-3.777, -1.78, 3.147], [-5.036, -4.451, 3.147], [-6.294, -8.902, 3.147], [-5.036, -0.89, 3.147], [-1.259, -5.341, 3.147], [-2.518, -8.011, 3.147], [-3.777, -5.341, 3.147], [-5.036, -8.011, 3.147], [-3.774, -9.797, 4.4], [-5.034, -10.685, 4.401], [-6.297, -6.229, 4.397], [-5.039, -7.122, 4.398], [-6.292, -9.794, 4.401], [-5.036, -3.554, 4.401], [-3.778, -6.23, 4.399], [-2.519, -7.119, 4.399], [-2.518, -3.556, 4.399], [-3.778, -2.666, 4.404], [-7.552, -10.686, 4.404], [-1.26, -2.666, 4.405], [-3.776, -1.782, 5.659], [-3.776, -8.902, 5.658], [-2.516, -8.01, 5.65], [-2.519, -0.888, 5.659], [-6.297, -5.342, 5.652], [-5.034, -8.005, 5.656], [-6.292, -8.903, 5.66], [-5.039, -4.448, 5.658], [-2.52, -4.445, 5.658], [-5.033, -0.891, 5.659], [-1.258, -1.778, 5.659], [-3.778, -5.336, 5.652], [-6.295, -9.789, 6.916], [-3.778, -9.791, 6.914], [-2.517, -3.553, 6.914], [-1.258, -2.668, 6.913], [-5.034, -10.682, 6.915], [-3.777, -2.673, 6.908], [-5.036, -3.553, 6.904], [-2.518, -10.681, 6.914], [-2.518, -7.12, 6.912], [-5.038, -7.113, 6.91], [-6.298, -6.226, 6.914], [-3.777, -6.229, 6.908], [-3.773, -1.766, 8.17], [-2.516, -0.909, 8.17], [-2.513, -4.457, 8.169], [-5.036, -4.461, 8.166], [-3.776, -8.884, 8.168], [-1.258, -1.764, 8.168], [-5.035, -0.905, 8.175], [-6.298, -8.884, 8.172], [-2.522, -8.025, 8.173], [-6.296, -5.321, 8.171], [-3.77, -5.322, 8.173], [-5.038, -8.02, 8.175], [-5.032, -3.524, 9.362], [-1.257, -2.696, 9.356], [-3.775, -2.697, 9.363], [-5.031, -10.654, 9.361], [-6.288, -9.817, 9.364], [-3.772, -9.823, 9.358], [-2.516, -3.523, 9.363], [-2.516, -7.092, 9.373], [-2.51, -10.649, 9.367], [-3.773, -6.262, 9.371], [-6.298, -6.252, 9.37], [-5.039, -7.079, 9.374], [-5.042, -4.025, 10.628], [-6.284, -9.3, 10.62], [-3.776, -9.302, 10.614], [-2.51, -0.477, 10.626], [-1.238, -2.176, 10.614], [-3.776, -2.184, 10.63], [-2.515, -4.018, 10.632], [-6.3, -5.744, 10.636], [-5.041, -7.588, 10.637], [-3.775, -5.731, 10.639], [-2.507, -7.618, 10.64], [-5.028, -0.474, 10.648], [-4.234, -2.931, 13.182], [-4.874, -0.253, 13.192], [-2.977, -8.262, 13.203], [-3.616, -5.61, 13.203], [-4.821, -10.188, 13.485], [-1.664, -2.181, 13.487], [-5.446, -7.519, 13.495], [-6.08, -4.853, 13.499], [-3.514, -1.313, 15.122], [-2.886, -3.982, 15.129], [-6.662, -9.326, 15.132], [-2.253, -6.654, 15.138], [-5.378, -3.249, 15.454], [-0.973, -0.58, 15.455], [-4.121, -8.593, 15.46], [-4.748, -5.919, 15.466], [-5.868, -7.675, 17.203], [-1.463, -5.001, 17.201], [-5.238, -10.344, 17.2], [-2.092, -2.332, 17.199], [-3.323, -6.947, 17.538], [-3.953, -4.276, 17.534], [-2.694, -9.618, 17.535], [-4.582, -1.605, 17.531], [-4.461, -8.71, 19.223], [-5.09, -6.038, 19.222], [-1.313, -0.697, 19.222], [-5.72, -3.365, 19.22], [-1.923, -7.991, 19.575], [-2.552, -5.319, 19.573], [-6.329, -10.66, 19.573], [-3.182, -2.647, 19.572], [-3.059, -9.75, 21.264], [-3.688, -7.08, 21.262], [-4.947, -1.737, 21.26], [-4.318, -4.408, 21.257], [-5.549, -9.023, 21.597], [-6.178, -6.355, 21.595], [-2.403, -1.012, 21.595], [-1.774, -3.681, 21.592]]}, "structure_relaxed_in_r2scan": {"lattice_angstrom": [[-5.035, 0.0, 0.0], [-2.518, -10.682, 0.0], [-0.034, -3.35, 40.183]], "species": ["Ru", "Ru", "Ru", "Ru", "Ru", "Ru", "Ru", "Ru", "Ru", "Ru", "Ru", "Ru", "Ru", "Ru", "Ru", "Ru", "F", "F", "F", "F", "F", "F", "F", "F", "F", "F", "F", "F", "C", "C", "C", "C", "C", "C", "C", "C", "C", "C", "C", "C", "C", "C", "C", "C", "C", "C", "C", "C", "C", "C", "C", "C", "C", "C", "C", "C", "C", "C", "C", "C", "C", "C", "C", "C", "C", "C", "C", "C", "C", "C", "C", "C", "C", "C", "C", "C", "C", "C", "C", "C", "C", "C", "C", "C", "C", "C", "C", "C", "C", "C", "C", "C", "C", "C", "C", "C", "C", "C", "C", "C", "C", "C", "C", "C", "C", "C", "C", "C", "C", "C", "C", "C", "C", "C", "C", "C", "C", "C", "C", "C", "C", "C", "C", "C", "C", "C", "C", "C", "C", "C", "C", "C", "C", "C", "C", "C", "C", "C", "C", "C", "C", "C", "C", "C", "C", "C", "C", "C", "C", "C", "C", "C", "C", "C", "C", "C", "C", "C", "C", "C", "C", "C", "C", "C", "C", "C", "C", "C", "C", "C", "C", "C", "C", "C", "C", "C", "C", "C", "C", "C", "C", "C", "C", "C", "C", "C", "C", "C", "C", "C", "C", "C", "C", "C", "C", "C", "C", "C", "C", "C", "C", "C", "C", "C", "C", "C", "C", "C", "C", "C", "C", "C", "C", "C", "C", "C", "C", "C", "C", "C", "F", "F", "F", "F", "F", "F", "F", "F", "F", "F", "F", "F", "Ru", "Ru", "Ru", "Ru", "Ru", "Ru", "Ru", "Ru", "Ru", "Ru", "Ru", "Ru", "Ru", "Ru", "Ru", "Ru", "Ru", "Ru", "Ru", "Ru", "Ru", "Ru", "Ru", "Ru", "Ru", "Ru", "Ru", "Ru", "Ru", "Ru", "Ru", "Ru", "Ru", "Ru", "Ru", "Ru", "Ru", "Ru", "Ru", "Ru"], "cartesian_positions_angstrom": [[-2.846, -2.053, -16.243], [-6.622, -7.393, -16.242], [-5.993, -10.064, -16.242], [-2.217, -4.723, -16.241], [-5.342, -1.32, -15.909], [-3.454, -9.332, -15.909], [-4.712, -3.991, -15.908], [-4.083, -6.661, -15.907], [-1.47, -3.118, -14.268], [-2.099, -0.448, -14.267], [-5.877, -5.789, -14.266], [-5.246, -8.459, -14.267], [-3.92, -2.334, -13.996], [-7.067, -10.348, -13.997], [-2.66, -7.677, -13.996], [-3.291, -5.006, -13.994], [-3.781, -2.26, -10.624], [-1.26, -2.259, -10.625], [-3.771, -5.819, -10.624], [-2.519, -7.532, -10.625], [-2.52, -0.405, -10.622], [-5.036, -0.416, -10.627], [-3.78, -9.382, -10.624], [-6.294, -5.823, -10.622], [-5.038, -7.536, -10.626], [-6.29, -9.383, -10.623], [-2.515, -3.975, -10.625], [-5.032, -3.971, -10.625], [-3.778, -1.752, -9.38], [-2.519, -0.916, -9.381], [-1.26, -1.753, -9.381], [-5.037, -0.918, -9.38], [-2.518, -8.04, -9.38], [-6.292, -5.314, -9.38], [-5.036, -8.04, -9.381], [-3.777, -8.875, -9.38], [-6.295, -8.875, -9.38], [-5.034, -4.478, -9.381], [-3.775, -5.313, -9.38], [-2.516, -4.479, -9.38], [-3.776, -2.683, -8.181], [-1.259, -2.683, -8.181], [-5.035, -3.548, -8.181], [-5.035, -7.108, -8.182], [-2.518, -7.108, -8.182], [-2.518, -10.669, -8.181], [-5.036, -10.669, -8.181], [-6.294, -6.244, -8.181], [-3.777, -9.804, -8.181], [-3.776, -6.244, -8.181], [-2.518, -3.548, -8.181], [-6.295, -9.805, -8.181], [-3.776, -1.779, -6.923], [-5.036, -0.891, -6.923], [-1.259, -1.78, -6.923], [-3.776, -5.34, -6.924], [-5.035, -4.452, -6.924], [-2.518, -4.451, -6.924], [-6.294, -5.34, -6.923], [-2.518, -0.89, -6.923], [-5.036, -8.012, -6.924], [-2.518, -8.012, -6.923], [-3.777, -8.901, -6.923], [-6.295, -8.901, -6.923], [-3.776, -2.67, -5.665], [-6.294, -6.231, -5.665], [-1.259, -2.67, -5.665], [-5.036, -3.561, -5.665], [-6.294, -9.792, -5.665], [-3.777, -6.231, -5.665], [-5.036, -0.0, -5.665], [-2.518, -3.561, -5.665], [-2.518, -0.0, -5.665], [-5.036, -7.121, -5.665], [-2.518, -7.121, -5.665], [-3.777, -9.792, -5.665], [-5.036, -4.451, -4.406], [-3.776, -1.78, -4.406], [-6.294, -5.341, -4.406], [-6.294, -8.901, -4.406], [-2.518, -8.011, -4.406], [-5.036, -8.012, -4.406], [-3.777, -8.901, -4.406], [-1.259, -1.78, -4.406], [-2.518, -0.89, -4.406], [-3.777, -5.341, -4.406], [-5.036, -0.89, -4.406], [-2.518, -4.451, -4.406], [0.0, 0.0, -3.147], [-1.259, -2.67, -3.147], [-2.518, -7.121, -3.147], [-3.777, -9.792, -3.147], [-2.518, 0.0, -3.147], [-3.777, -2.67, -3.147], [-5.036, -7.121, -3.147], [-6.294, -9.792, -3.147], [-5.036, -3.561, -3.147], [-6.294, -6.231, -3.147], [-2.518, -3.561, -3.147], [-3.777, -6.231, -3.147], [-6.294, -8.902, -1.888], [-5.036, -0.89, -1.888], [-1.259, -5.341, -1.888], [-2.518, -8.011, -1.888], [-3.777, -8.902, -1.888], [-2.518, -0.89, -1.888], [-3.777, -5.341, -1.888], [-5.036, -8.011, -1.888], [-3.777, -1.78, -1.888], [-5.036, -4.451, -1.888], [-1.259, -1.78, -1.888], [-2.518, -4.451, -1.888], [-5.036, -7.121, -0.629], [-6.294, -9.792, -0.629], [-5.036, -3.561, -0.629], [-6.294, -6.231, -0.629], [-2.518, -7.121, -0.629], [-3.777, -9.792, -0.629], [-2.518, -3.561, -0.629], [-3.777, -6.231, -0.629], [-2.518, 0.0, -0.629], [-3.777, -2.67, -0.629], [0.0, 0.0, -0.629], [-1.259, -2.67, -0.629], [-3.777, -5.341, 0.629], [-5.036, -8.011, 0.629], [-3.777, -1.78, 0.629], [-5.036, -4.451, 0.629], [-6.294, -5.341, 0.629], [-2.518, -8.011, 0.629], [-1.259, -1.78, 0.629], [-2.518, -4.451, 0.629], [-3.777, -8.902, 0.629], [-2.518, -0.89, 0.629], [-6.294, -8.902, 0.629], [-5.036, -0.89, 0.629], [-2.518, -3.561, 1.888], [-3.777, -6.231, 1.888], [-2.518, 0.0, 1.888], [-3.777, -2.67, 1.888], [-5.036, -3.561, 1.888], [-6.294, -6.231, 1.888], [0.0, 0.0, 1.888], [-1.259, -2.67, 1.888], [-2.518, -7.121, 1.888], [-3.777, -9.792, 1.888], [-5.036, -7.121, 1.888], [-6.294, -9.792, 1.888], [-1.259, -1.78, 3.147], [-2.518, -4.451, 3.147], [-3.777, -8.902, 3.147], [-2.518, -0.89, 3.147], [-3.777, -1.78, 3.147], [-5.036, -4.451, 3.147], [-6.294, -8.902, 3.147], [-5.036, -0.89, 3.147], [-1.259, -5.341, 3.147], [-2.518, -8.011, 3.147], [-3.777, -5.341, 3.147], [-5.036, -8.011, 3.147], [-3.777, -9.792, 4.406], [-5.036, -10.682, 4.406], [-6.294, -6.232, 4.406], [-5.036, -7.121, 4.406], [-6.294, -9.792, 4.406], [-5.035, -3.56, 4.406], [-3.777, -6.231, 4.406], [-2.518, -7.121, 4.406], [-2.518, -3.56, 4.406], [-3.777, -2.671, 4.406], [-7.553, -10.682, 4.406], [-1.259, -2.671, 4.406], [-3.776, -1.78, 5.665], [-3.776, -8.902, 5.665], [-2.518, -8.012, 5.664], [-2.518, -0.89, 5.665], [-6.294, -5.341, 5.664], [-5.035, -8.011, 5.665], [-6.294, -8.901, 5.665], [-5.036, -4.451, 5.664], [-2.518, -4.451, 5.664], [-5.036, -0.891, 5.666], [-1.259, -1.78, 5.664], [-3.777, -5.341, 5.665], [-6.294, -9.792, 6.923], [-3.777, -9.792, 6.923], [-2.518, -3.56, 6.923], [-1.259, -2.672, 6.922], [-5.036, -10.681, 6.923], [-3.777, -2.672, 6.923], [-5.035, -3.56, 6.922], [-2.518, -10.68, 6.923], [-2.518, -7.12, 6.923], [-5.035, -7.12, 6.923], [-6.294, -6.232, 6.922], [-3.776, -6.232, 6.923], [-3.776, -1.767, 8.18], [-2.517, -0.903, 8.181], [-2.518, -4.464, 8.18], [-5.036, -4.465, 8.18], [-3.776, -8.888, 8.18], [-1.259, -1.768, 8.18], [-5.036, -0.904, 8.182], [-6.294, -8.888, 8.18], [-2.518, -8.024, 8.182], [-6.295, -5.328, 8.181], [-3.776, -5.328, 8.183], [-5.035, -8.024, 8.182], [-5.036, -3.535, 9.378], [-1.26, -2.703, 9.375], [-3.777, -2.702, 9.376], [-5.035, -10.651, 9.378], [-6.294, -9.815, 9.38], [-3.777, -9.817, 9.379], [-2.519, -3.536, 9.379], [-2.517, -7.093, 9.381], [-2.517, -10.65, 9.377], [-3.776, -6.258, 9.382], [-6.294, -6.258, 9.38], [-5.035, -7.093, 9.382], [-5.036, -4.043, 10.623], [-6.294, -9.306, 10.623], [-3.779, -9.307, 10.622], [-2.52, -0.467, 10.626], [-1.26, -2.206, 10.623], [-3.775, -2.199, 10.624], [-2.52, -4.04, 10.624], [-6.292, -5.749, 10.624], [-5.036, -7.602, 10.625], [-3.776, -5.748, 10.628], [-2.514, -7.601, 10.627], [-5.032, -0.46, 10.631], [-4.283, -2.96, 13.825], [-4.913, -0.287, 13.826], [-3.025, -8.299, 13.829], [-3.654, -5.63, 13.828], [-4.846, -10.188, 14.097], [-1.698, -2.177, 14.097], [-5.475, -7.518, 14.098], [-6.105, -4.849, 14.099], [-3.492, -1.305, 15.736], [-2.863, -3.975, 15.737], [-6.639, -9.316, 15.738], [-2.232, -6.646, 15.738], [-5.359, -3.243, 16.07], [-0.953, -0.573, 16.07], [-4.1, -8.584, 16.072], [-4.73, -5.914, 16.072], [-5.85, -7.656, 17.805], [-1.444, -4.985, 17.805], [-5.22, -10.326, 17.804], [-2.073, -2.315, 17.804], [-3.316, -6.94, 18.142], [-3.945, -4.269, 18.141], [-2.686, -9.61, 18.141], [-4.575, -1.599, 18.141], [-4.443, -8.692, 19.833], [-5.072, -6.021, 19.833], [-1.296, -0.68, 19.833], [-5.702, -3.35, 19.832], [-1.907, -7.966, 20.18], [-2.536, -5.295, 20.18], [-6.313, -10.636, 20.18], [-3.166, -2.624, 20.179], [-3.034, -9.717, 21.872], [-3.664, -7.046, 21.872], [-4.922, -1.705, 21.871], [-4.293, -4.376, 21.871], [-5.536, -9.001, 22.208], [-6.165, -6.331, 22.208], [-2.388, -0.99, 22.208], [-1.759, -3.66, 22.208]]}}], "notes_on_the_results": {"notes": ["the relaxation of cell 1 stopped before it had settled, so those values aren't a fully relaxed interface's"]}, "run_times": ["structure search with the learned potential PET-MAD, 4 runs (248 to 272 atoms): 1,467 to 1,769 s each on 16 vCPUs (AMD EPYC).", "r²SCAN relaxation in our DFT code (272 atoms): 1,586 s on 16 vCPUs (AMD EPYC).", "r²SCAN single point in our DFT code (272 atoms): 3,282 s on 16 vCPUs (AMD EPYC)."]}